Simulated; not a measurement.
{"material": "amorphous SiO₂/largely crystalline HfO₂ with an oxide layer of 75% Ca and 25% V", "family": "dipole layers between amorphous silica and largely crystalline hafnia", "design": {"dopant": "Ca", "codopant": "V", "share": 25}, "added_cations_1e14_per_cm2": {"Ca": 5.44, "V": 1.81}, "method": "Learned potentials made this structure. NEP89 quenched the two films, and PET-MAD relaxed them, and then, with every mass set to 25 u, melted the middle of the stack at 5000 K, held it at 3200 K for 4.5 ps, cooled it to 1400 K in 9 ps and then to 100 K, and relaxed it. r²SCAN at 500 eV (PAW, Γ point, dipole correction) then relaxed it for up to 12 steps, towards 0.12 eV/Å. Atoms tagged 0 stayed where the potentials put them, and those tagged 2 moved as one body. The undoped stacks' and crystalline oxides' values were calculated beforehand in the DFT code, with the same PAW files. A threshold shift is the vacuum step of a blank, which is the same stack with a layer of HfO₂, less this stack's.", "check_against_measurements": "This method missed its check: for six elements, differences between mean shifts were 0.32 V off, where 0.25 was allowed and predicting no change gives 0.44. That supports a large change's direction, and not its size. The other quantities are unchecked. No measured shift was compared for Ca. No measured shift was compared for V.", "limits": "There is no silicon channel, gate metal or fixed charge, and the layer was put at the interface by hand. The potentials have no explicit long-range electrostatics. PET-MAD's energies favour large dipoles more than r²SCAN's do, so it probably exaggerates differences between layers. The slab's free faces can set its gap. The melt's height is fixed by an assumed volume for each oxide, which the added thickness mostly repeats.", "note": "This is one small glass. Its step scatters from glass to glass by 0.6 to 1.2 V, depending on the layer, so only the mean of many is a prediction. A state's shares are as the DFT code divides it among the atoms, and another division would give other shares.", "zero_of_the_shifts": "The blank only adds HfO₂ to HfO₂, which should shift nothing, yet its vacuum step lies 0.26 ± 0.05 V from that of the stack with no layer, for an unknown cause. So the zero of these shifts is unsure by about that much, and those from the blank were mostly more negative than the measured ones.", "threshold_shift_of_all_cells_V": {"mean": -0.585, "standard_error": 0.078, "cells": 127, "mean_from_the_stack_with_no_layer": -0.326}, "r2SCAN": {"vacuum_step_hafnia_less_silica_eV": 0.074, "slab_gap_eV": 1.17, "highest_filled_state_shares": {"O": 0.95, "Si": 0.0, "Hf": 0.05, "V": 0.0, "Ca": 0.0}, "lowest_empty_state_shares": {"O": 0.27, "Si": 0.02, "Hf": 0.0, "V": 0.71, "Ca": 0.0}, "threshold_shift_V": -1.599, "largest_force_left_eV_per_angstrom": 0.091, "dopants": {"Ca": {"effective_coordination_number": 4.88, "oxygen_bond_angstrom": 2.34, "share_of_its_oxygens_on_Si": 0.62, "share_of_its_oxygens_on_Hf": 0.43}, "V": {"effective_coordination_number": 3.91, "oxygen_bond_angstrom": 1.728, "share_of_its_oxygens_on_Si": 0.56, "share_of_its_oxygens_on_Hf": 0.22}}, "Si_O_Si_bridges": 40, "oxygens_on_one_Si": 16, "O_O_bonds": 0}, "structure_from_the_learned_potentials": {"cell_angstrom": [10.5, 10.5, 29.0], "elements": "O Si Si O O O Si O O O O Si O Si Si O Si Si O O O Si Si O O O O O O O O O Si O O O Si Si O O O Si O O O O Si O Si O Si O O O O Si O O Si Si O O Si Si O O Si O Si O O O Hf O O Hf O O Hf O O O Hf Hf Hf O O Hf O O Hf O O Hf O O O Hf O O O O O O Hf Hf O O O O O O O O O O O Hf Hf O O O O O O Hf Hf O O Hf O O Hf Hf Hf O O O O Hf O Hf Hf Hf O V O O Ca Ca V O O O Ca O Ca O O O Ca O Ca", "tags": "1101111001111010111110111011011110010100000000110000011001111100100100001221221122211221221112221111111221112112122212211121221222112222211112211111111111111111111", "positions_angstrom": [[1.354, 2.539, 9.8], [1.577, 7.913, 9.369], [0.545, 3.571, 8.855], [8.099, 4.088, 12.429], [10.394, 4.564, 9.987], [7.27, 1.143, 16.334], [4.836, 1.495, 11.898], [4.433, 6.752, 5.268], [5.133, 9.379, 5.764], [9.646, 9.557, 10.681], [4.858, 5.5, 9.487], [9.873, 6.003, 10.463], [1.086, 0.56, 11.678], [8.955, 9.348, 6.905], [5.342, 9.015, 11.751], [5.259, 4.156, 5.324], [8.696, 5.4, 13.137], [0.604, 9.52, 11.48], [0.464, 4.653, 16.668], [4.929, 1.286, 10.267], [6.891, 3.993, 10.043], [8.358, 6.497, 8.158], [2.287, 1.101, 16.212], [6.177, 2.423, 12.168], [0.522, 2.816, 12.496], [4.256, 7.725, 7.706], [8.481, 6.389, 9.765], [9.667, 6.165, 12.062], [6.817, 6.023, 8.082], [7.508, 6.4, 13.646], [0.381, 8.941, 12.954], [4.384, 7.752, 12.176], [5.804, 0.172, 9.481], [9.848, 2.943, 7.881], [9.446, 10.3, 8.119], [4.932, 6.407, 14.275], [4.066, 5.213, 5.702], [0.514, 1.994, 11.127], [5.896, 3.523, 7.734], [5.955, 1.586, 5.809], [10.474, 4.151, 5.591], [6.244, 3.152, 6.188], [1.408, 8.662, 7.942], [2.59, 8.597, 5.701], [10.284, 9.016, 5.979], [8.441, 7.936, 7.479], [7.988, 10.197, 16.07], [9.588, 1.583, 10.359], [6.064, 0.06, 6.422], [7.864, 3.404, 6.002], [1.165, 8.214, 6.409], [2.559, 4.74, 5.255], [1.379, 4.453, 7.758], [7.411, 0.298, 9.718], [3.588, 2.18, 12.55], [1.242, 4.994, 6.206], [0.971, 6.608, 6.238], [2.616, 6.693, 9.388], [6.704, 3.837, 11.64], [9.028, 0.21, 9.666], [5.374, 9.243, 10.151], [9.187, 10.242, 14.985], [9.262, 3.897, 6.666], [3.867, 6.323, 8.495], [1.83, 8.951, 10.567], [5.434, 0.229, 7.922], [4.122, 8.143, 6.107], [0.248, 7.166, 9.826], [6.134, 4.733, 8.796], [9.126, 5.378, 7.308], [7.634, 10.082, 6.265], [3.843, 5.244, 7.301], [3.934, 2.339, 18.323], [5.591, 7.689, 21.929], [5.59, 10.412, 21.735], [0.147, 2.843, 17.725], [9.09, 7.688, 21.927], [7.342, 5.202, 23.69], [0.44, 7.283, 18.272], [5.392, 0.817, 18.081], [9.093, 10.412, 21.736], [0.34, 2.761, 23.74], [9.091, 3.909, 23.317], [8.961, 4.909, 19.526], [7.322, 2.29, 18.132], [3.84, 5.203, 23.69], [9.089, 2.438, 21.927], [3.824, 7.562, 18.365], [3.84, 8.011, 23.742], [7.34, 2.761, 23.745], [9.118, 10.472, 19.582], [0.44, 0.746, 20.109], [7.434, 9.212, 20.198], [9.092, 9.158, 23.319], [0.341, 8.01, 23.742], [0.342, 10.453, 23.692], [7.308, 6.35, 20.071], [2.12, 4.822, 19.607], [5.304, 6.108, 17.951], [1.853, 8.69, 18.436], [5.616, 3.41, 17.946], [7.335, 1.153, 19.891], [9.803, 8.613, 19.31], [0.34, 5.203, 23.69], [2.091, 3.908, 23.317], [7.759, 7.898, 18.799], [3.839, 6.298, 20.111], [3.911, 3.774, 19.836], [7.34, 10.451, 23.692], [3.772, 1.107, 20.049], [3.685, 1.931, 16.127], [9.092, 5.162, 21.733], [2.148, 3.327, 18.15], [2.092, 10.411, 21.735], [5.591, 5.163, 21.734], [5.591, 2.438, 21.93], [7.308, 3.809, 19.774], [5.591, 3.909, 23.317], [7.34, 6.574, 22.216], [0.437, 7.317, 16.051], [1.851, 5.608, 14.486], [9.015, 6.412, 18.063], [2.091, 2.437, 21.927], [8.338, 9.495, 17.515], [3.841, 2.762, 23.743], [3.84, 1.322, 22.218], [5.563, 4.923, 19.538], [7.341, 8.01, 23.744], [2.09, 5.162, 21.734], [2.091, 9.158, 23.318], [0.401, 6.245, 20.033], [3.901, 9.062, 19.798], [0.34, 6.573, 22.216], [5.592, 9.159, 23.319], [0.339, 1.322, 22.217], [2.09, 7.689, 21.926], [3.841, 10.452, 23.693], [0.991, 2.041, 15.845], [0.181, 3.781, 19.564], [2.202, 10.275, 19.624], [2.267, 0.768, 17.826], [7.34, 1.323, 22.219], [3.84, 6.574, 22.216], [5.643, 10.1, 19.644], [2.276, 10.365, 15.181], [5.712, 6.646, 12.873], [3.971, 8.215, 16.412], [5.088, 10.447, 12.502], [0.379, 0.69, 14.015], [5.966, 7.193, 16.104], [0.451, 5.703, 15.413], [6.896, 9.159, 15.358], [9.557, 5.154, 14.462], [5.892, 8.537, 18.263], [5.064, 10.471, 15.982], [2.213, 6.18, 18.105], [2.33, 3.394, 13.785], [5.717, 5.097, 12.088], [8.779, 3.721, 17.739], [9.362, 1.339, 18.113], [8.578, 8.589, 13.561], [6.684, 8.287, 12.324], [2.378, 8.121, 14.853]]}, "structure_after_r2SCAN": {"cell_angstrom": [10.5, 10.5, 29.0], "elements": "O Si Si O O O Si O O O O Si O Si Si O Si Si O O O Si Si O O O O O O O O O Si O O O Si Si O O O Si O O O O Si O Si O Si O O O O Si O O Si Si O O Si Si O O Si O Si O O O Hf O O Hf O O Hf O O O Hf Hf Hf O O Hf O O Hf O O Hf O O O Hf O O O O O O Hf Hf O O O O O O O O O O O Hf Hf O O O O O O Hf Hf O O Hf O O Hf Hf Hf O O O O Hf O Hf Hf Hf O V O O Ca Ca V O O O Ca O Ca O O O Ca O Ca", "tags": "1101111001111010111110111011011110010100000000110000011001111100100100001221221122211221221112221111111221112112122212211121221222112222211112211111111111111111111", "positions_angstrom": [[1.382, 2.551, 9.765], [1.592, 7.879, 9.33], [0.545, 3.571, 8.855], [8.172, 4.211, 12.44], [10.397, 4.574, 9.978], [7.91, 1.177, 16.148], [4.885, 1.624, 11.896], [4.433, 6.752, 5.268], [5.133, 9.379, 5.764], [9.702, 9.564, 10.666], [4.86, 5.5, 9.483], [9.891, 6.024, 10.431], [1.208, 0.556, 11.531], [8.955, 9.348, 6.905], [5.406, 9.162, 11.809], [5.259, 4.156, 5.324], [8.805, 5.516, 13.142], [0.715, 9.521, 11.377], [1.188, 4.489, 16.043], [5.015, 1.395, 10.263], [6.934, 4.019, 10.031], [8.358, 6.497, 8.158], [2.958, 1.029, 16.004], [6.17, 2.607, 12.202], [0.599, 2.797, 12.468], [4.256, 7.725, 7.706], [8.477, 6.391, 9.766], [9.746, 6.245, 12.022], [6.817, 6.023, 8.082], [7.605, 6.533, 13.598], [0.591, 8.902, 12.823], [4.442, 7.958, 12.374], [5.815, 0.222, 9.49], [9.848, 2.943, 7.881], [9.446, 10.3, 8.119], [5.113, 6.442, 14.287], [4.066, 5.213, 5.702], [0.569, 1.994, 11.102], [5.896, 3.523, 7.734], [5.955, 1.586, 5.809], [10.474, 4.151, 5.591], [6.244, 3.152, 6.188], [1.408, 8.662, 7.942], [2.59, 8.597, 5.701], [10.284, 9.016, 5.979], [8.441, 7.936, 7.479], [8.593, 10.219, 15.924], [9.627, 1.582, 10.348], [6.064, 0.06, 6.422], [7.864, 3.404, 6.002], [1.165, 8.214, 6.409], [2.559, 4.74, 5.255], [1.379, 4.453, 7.758], [7.432, 0.29, 9.722], [3.568, 2.213, 12.499], [1.242, 4.994, 6.206], [0.971, 6.608, 6.238], [2.592, 6.633, 9.363], [6.78, 3.968, 11.641], [9.051, 0.215, 9.667], [5.335, 9.329, 10.201], [9.739, 10.236, 14.803], [9.262, 3.897, 6.666], [3.867, 6.323, 8.495], [1.925, 8.936, 10.47], [5.434, 0.229, 7.922], [4.122, 8.143, 6.107], [0.228, 7.182, 9.737], [6.134, 4.733, 8.796], [9.126, 5.378, 7.308], [7.634, 10.082, 6.265], [3.843, 5.244, 7.301], [4.627, 2.299, 18.091], [6.314, 7.649, 21.711], [6.313, 10.372, 21.518], [0.856, 2.856, 17.46], [9.814, 7.648, 21.71], [8.066, 5.163, 23.472], [1.168, 7.289, 18.108], [6.015, 0.726, 17.859], [9.816, 10.372, 21.518], [1.063, 2.722, 23.522], [9.814, 3.87, 23.099], [9.68, 4.904, 19.313], [8.066, 2.312, 17.917], [4.563, 5.163, 23.473], [9.812, 2.398, 21.71], [4.528, 7.538, 18.201], [4.563, 7.971, 23.524], [8.063, 2.721, 23.528], [9.828, 10.476, 19.364], [1.153, 0.73, 19.896], [8.157, 9.193, 20.001], [9.815, 9.119, 23.101], [1.064, 7.971, 23.524], [1.065, 10.414, 23.475], [8.027, 6.313, 19.843], [2.84, 4.79, 19.381], [5.963, 6.026, 17.721], [2.596, 8.659, 18.265], [6.323, 3.355, 17.739], [8.036, 1.128, 19.642], [10.516, 8.626, 19.079], [1.063, 5.164, 23.473], [2.814, 3.869, 23.099], [8.484, 7.882, 18.614], [4.555, 6.253, 19.89], [4.61, 3.733, 19.604], [8.064, 10.412, 23.475], [4.462, 1.088, 19.831], [4.355, 1.848, 15.925], [9.816, 5.123, 21.515], [2.858, 3.346, 17.864], [2.815, 10.372, 21.518], [6.314, 5.123, 21.516], [6.314, 2.398, 21.712], [8.044, 3.779, 19.543], [6.314, 3.87, 23.099], [8.063, 6.534, 21.999], [1.11, 7.305, 15.931], [1.966, 5.809, 13.9], [9.755, 6.401, 17.846], [2.814, 2.397, 21.71], [8.978, 9.543, 17.36], [4.564, 2.722, 23.525], [4.564, 1.283, 22.001], [6.269, 4.875, 19.32], [8.065, 7.971, 23.526], [2.813, 5.123, 21.516], [2.814, 9.119, 23.1], [1.114, 6.223, 19.83], [4.621, 9.035, 19.618], [1.063, 6.533, 21.998], [6.315, 9.119, 23.101], [1.062, 1.283, 22.0], [2.814, 7.649, 21.708], [4.564, 10.413, 23.476], [1.662, 1.956, 15.6], [0.902, 3.78, 19.292], [2.916, 10.261, 19.43], [2.898, 0.749, 17.62], [8.063, 1.283, 22.001], [4.563, 6.534, 21.998], [6.357, 10.058, 19.432], [2.926, 10.259, 15.012], [5.833, 6.776, 12.879], [4.668, 8.222, 16.263], [5.239, 10.611, 12.526], [0.999, 0.523, 13.904], [6.619, 7.138, 15.932], [0.826, 5.814, 15.12], [7.49, 9.174, 15.222], [9.689, 5.422, 14.471], [6.603, 8.443, 18.092], [5.66, 10.414, 15.801], [2.903, 6.139, 17.877], [2.358, 3.487, 13.773], [5.84, 5.287, 12.009], [9.507, 3.752, 17.48], [10.092, 1.362, 17.893], [8.83, 8.745, 13.349], [6.767, 8.411, 12.287], [3.086, 8.014, 14.709]]}, "run_times": ["melt and quench of 2 cells with the learned potential PET-MAD, 64 runs (163 atoms): 2,409 to 5,309 s each on 4 vCPUs (AMD EPYC, Intel Xeon).", "r²SCAN relaxation, 127 runs (163 atoms): 123 to 1,104 s each on 16 vCPUs (AMD EPYC, Intel Xeon).", "HSE06 single point, 4 runs (163 atoms): 705 to 958 s each on 16 vCPUs (AMD EPYC, Intel Xeon)."]}